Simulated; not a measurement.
{"formula": "YbTc2O8", "space_group": "P-3m1", "property": "orbital make-up of the electronic states", "method": {"name": "r²SCAN+rVV10, with Löwdin's projections of the states", "program": "our DFT code", "known_error": "In our tests on 61 crystals, our DFT code and VASP agreed within 0.05 eV on a centre and 1 point on a share nine times in ten, but another choice of orbitals often changes a share by 10 to 60% of itself, and typically moves a centre by 0.1 eV, or by 0.3 for an early metal's d and 0.7 for a metal's p."}, "notes": ["Our DFT code projects the states on free atoms' orbitals, made orthogonal by Löwdin's method, and our own script averages over energy, so counts and shares are approximate.", "A shell's centre is the mean energy of the middle 80% of its filled states, over all its element's atoms, and its marks are the means around their 10% and 90% points. Its count includes its share of the bonds, so a formally empty shell has one too.", "What a shell has below the lowest energy that is counted, as in the 2s bands of N, O and F, is left out, so its count can be short.", "Energies are from the Fermi level, and states are counted down to −12 eV. A shell may have gaps between its marks, so its centre is a mean and needn't be a level. Weight in a distant band can pull a mark far out, and the centre too.", "Densities of states are of both spins, and are converged to about 5%, except beside narrow peaks and in dips. Those at the Fermi level are averaged over about 0.1 eV, so beside a steep edge they take in its tail.", "The rest of the states lies in shells that aren't named, such as most elements' outer s, or in no orbital, as between the atoms. Most metals' empty p shells aren't projected on, so their neighbours' counts and shares take in part of that weight.", "The d shell of Yb is wide enough to take in part of the neighbours' states, so its weight in the filled states and at the Fermi level can be too high.", "These states are calculated without spin–orbit coupling, which would split Yb 4f.", "The remaining notes are on the crystal's structure and ground state.", "r²SCAN binds trivalent Yb too weakly, by about 0.6 eV for each Yb atom beyond its usual error, and divalent YbCl₂ by 0.4, in our tests against measurement. It also puts Yb's filled 4f levels too high, which narrows the gap of a compound of divalent Yb or closes it.", "r²SCAN+rVV10 can give a metal moments that are too large, or that the real one lacks, and can choose the wrong order."], "caution": "The crystal's structure or ground state is in some doubt; see the notes after the results.", "values": {"filled_shells": {"Yb 5d": {"electrons_per_atom": 0.9, "centre_eV": -6.07, "lower_mark_eV": -8.1, "upper_mark_eV": -4.0}, "Yb 4f": {"electrons_per_atom": 13.5, "centre_eV": -0.74, "lower_mark_eV": -1.1, "upper_mark_eV": -0.3}, "Tc 4d": {"electrons_per_atom": 4.2, "centre_eV": -7.46, "lower_mark_eV": -8.1, "upper_mark_eV": -6.0}, "O 2p": {"electrons_per_atom": 4.7, "centre_eV": -5.2, "lower_mark_eV": -7.8, "upper_mark_eV": -3.7}}, "states_at_the_fermi_level_per_eV_per_atom": 0.36, "mean_states_per_eV_per_atom_in_ranges_from_the_fermi_level": {"−1.5 to 0 eV": 0.85, "−0.3 to 0 eV": 0.31, "0 to 0.3 eV": 0.39, "0 to 1.5 eV": 0.49}, "shares_at_the_fermi_level_percent": {"Yb 4f": 67, "Tc 4d": 17, "O 2p": 13, "Yb 5d": 2, "the rest": 1}, "states_at_the_fermi_level_per_eV_per_atom_of_its_element": {"Yb 5d": 0.083, "Yb 4f": 2.67, "Tc 4d": 0.33, "O 2p": 0.064}}, "structure": {"cell": {"a": 6.162, "c": 4.964}, "sites": [["Yb", "1a", 0, 0, 0], ["Tc", "2d", "1/3", "2/3", 0.3467], ["O", "2d", "1/3", "2/3", 0.6878], ["O", "6i", 0.1786, 0.8214, 0.2407]], "relaxed_in": "r²SCAN+rVV10", "starting_structure": "a calculated one from the Open Quantum Materials Database"}, "ground_state": {"method": "r²SCAN+rVV10", "program": "our DFT code", "energy_above_hull_meV_per_atom": 0, "magnetic_order": "ferrimagnetic", "kind_of_order_is_decided_in_this_method": false}, "notes_on_the_results": {"notes": ["Within 1.5 eV of the Fermi level the density of states, per eV and atom and averaged over about 0.1 eV, is highest (3.16) at −0.85 eV. It stays above half of that from −0.93 to −0.68 eV. Within 1.5 eV of the Fermi level it is lowest (0.000) at +1.40 eV.", "The remaining notes are on the crystal's structure and ground state.", "The crystal's relaxation began in space group P-3 with 11 atoms in the primitive cell, and ended within 0.03 Å of the higher symmetry of space group P-3m1.", "The magnetic order is undecided, since the lowest states are too close to rank with confidence.", "With an open 4f shell on Yb, the crystal may really have a gap: in our tests r²SCAN left none in NaYbS₂, to which HSE06 gave 2.2 eV.", "Spin–orbit coupling takes the ground state's density of states at the Fermi level from 0.36 to 0.54 per eV per atom. So large a change may come from a sharp peak, and is then unreliable.", "Spin–orbit coupling takes the ground state's largest spin moment from 0.39 to 0.27 μB."]}, "run_times": {"this_property": ["Our DFT code, r²SCAN+rVV10 single point with density of states (11 atoms, 7×7×7 k-mesh, 1,872-point k-mesh for the density of states, spin-polarised): 65 s on 16 vCPUs (Intel Xeon)."]}}